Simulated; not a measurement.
{"formula": "C9H3BrOS2", "space_group": "P-1", "property": "orbital make-up of the electronic states", "method": {"name": "r²SCAN+rVV10, with Löwdin's projections of the states", "program": "our DFT code", "known_error": "In our tests on 61 crystals, our DFT code and VASP agreed within 0.05 eV on a centre and 1 point on a share nine times in ten, but another choice of orbitals often changes a share by 10 to 60% of itself, and typically moves a centre by 0.1 eV, or by 0.3 for an early metal's d and 0.7 for a metal's p."}, "notes": ["Our DFT code projects the states on free atoms' orbitals, made orthogonal by Löwdin's method, and our own script averages over energy, so counts and shares are approximate.", "A shell's centre is the mean energy of the middle 80% of its filled states, over all its element's atoms, and its marks are the means around their 10% and 90% points. Its count includes its share of the bonds, so a formally empty shell has one too.", "What a shell has below the lowest energy that is counted, as in the 2s bands of N, O and F, is left out, so its count can be short.", "Energies are from the valence-band top, and states are counted down to −12 eV. A shell may have gaps between its marks, so its centre is a mean and needn't be a level. Weight in a distant band can pull a mark far out, and the centre too.", "The shares of the highest filled and the lowest empty state are means over any states that are degenerate with them. Those within 0.3 eV can differ, since a flatter band nearby can outweigh that state.", "The rest of the states lies in shells that aren't named, such as most elements' outer s, or in no orbital, as between the atoms.", "These states are calculated without spin–orbit coupling, which would split Br 4p.", "The remaining notes are on the crystal's structure and ground state.", "In a crystal of molecules, the gap in r²SCAN+rVV10 was typically 35 to 45% narrower than by G₀W₀ in our tests."], "structure": {"cell": {"a": 7.662, "b": 7.722, "c": 15.397, "alpha": 82.72, "beta": 80.64, "gamma": 73.62}, "sites": [["C", "2i", 0.0497, 0.5338, 0.2217], ["C", "2i", 0.1156, 0.6185, 0.1454], ["C", "2i", 0.1484, 0.7995, 0.1155], ["C", "2i", 0.1452, 0.3141, 0.4535], ["C", "2i", 0.1511, 0.335, 0.0968], ["C", "2i", 0.1703, 0.2056, 0.5386], ["C", "2i", 0.1736, 0.5042, 0.074], ["C", "2i", 0.2046, 0.0495, 0.6858], ["C", "2i", 0.2268, 0.781, 0.0219], ["C", "2i", 0.2455, 0.6083, 0.9982], ["C", "2i", 0.3277, 0.3499, 0.4242], ["C", "2i", 0.3444, 0.1832, 0.5607], ["C", "2i", 0.3362, 0.5844, 0.912], ["C", "2i", 0.3618, 0.0944, 0.6456], ["C", "2i", 0.3855, 0.7362, 0.8717], ["C", "2i", 0.3801, 0.7086, 0.5352], ["C", "2i", 0.4085, 0.4359, 0.3527], ["C", "2i", 0.4487, 0.268, 0.4884], ["H", "2i", -0.0029, 0.5826, 0.286], ["H", "2i", 0.1783, -0.0174, 0.7505], ["H", "2i", 0.1825, 0.2202, 0.0583], ["H", "2i", 0.2604, 0.7527, 0.5014], ["H", "2i", 0.3503, 0.5104, 0.2952], ["H", "2i", 0.4583, 0.7535, 0.8063], ["O", "2i", 0.0072, 0.364, 0.4169], ["O", "2i", 0.1216, 0.9301, 0.1579], ["S", "2i", 0.0332, 0.1162, 0.6201], ["S", "2i", 0.0596, 0.3144, 0.2069], ["S", "2i", 0.321, 0.9099, 0.9392], ["S", "2i", 0.3667, 0.5848, 0.6368], ["Br", "2i", 0.3903, 0.3676, 0.8577], ["Br", "2i", 0.4245, 0.9541, 0.2999]], "relaxed_in": "r²SCAN+rVV10", "starting_structure": "a measured one from the Crystallography Open Database"}, "values": {"filled_shells": {"C 2p": {"electrons_per_atom": 2.7, "centre_eV": -5.04, "lower_mark_eV": -9.4, "upper_mark_eV": -0.8}, "H 1s": {"electrons_per_atom": 0.7, "centre_eV": -6.88, "lower_mark_eV": -10.0, "upper_mark_eV": -4.4}, "O 2p": {"electrons_per_atom": 4.6, "centre_eV": -3.73, "lower_mark_eV": -7.0, "upper_mark_eV": -0.9}, "S 3p": {"electrons_per_atom": 3.7, "centre_eV": -3.71, "lower_mark_eV": -7.4, "upper_mark_eV": -0.8}, "Br 4p": {"electrons_per_atom": 5.0, "centre_eV": -2.87, "lower_mark_eV": -6.1, "upper_mark_eV": -1.2}}, "shares_within_0.3_eV_of_the_valence_band_top_percent": {"C 2p": 66, "S 3p": 29, "O 2p": 2, "Br 4p": 1, "the rest": 1}, "shares_within_0.3_eV_of_the_conduction_band_bottom_percent": {"C 2p": 69, "O 2p": 17, "S 3p": 10, "the rest": 4}, "shares_of_the_highest_filled_state_percent": {"C 2p": 65, "S 3p": 33, "O 2p": 1, "the rest": 1}, "shares_of_the_lowest_empty_state_percent": {"C 2p": 67, "O 2p": 17, "S 3p": 10, "the rest": 4}}, "ground_state": {"method": "r²SCAN+rVV10", "program": "our DFT code", "energy_above_hull_meV_per_atom": 332, "magnetic_order": "none"}, "notes_on_the_results": {"notes": ["The remaining notes are on the crystal's structure and ground state.", "Its volume ends 8% smaller than in the measured structure from which it began. The calculation leaves out thermal and zero-point expansion."]}, "run_times": {"this_property": ["Our DFT code, r²SCAN+rVV10 single point with density of states (64 atoms, 48 k-points, 256-point k-mesh for the density of states): 7.1 min on 16 vCPUs (Intel Xeon)."]}}